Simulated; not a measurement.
{"formula": "Mn2IrS6", "space_group": "P-1", "property": "orbital make-up of the electronic states", "method": {"name": "r²SCAN+rVV10, with Löwdin's projections of the states", "program": "our DFT code", "known_error": "In our tests on 61 crystals, our DFT code and VASP agreed within 0.05 eV on a centre and 1 point on a share nine times in ten, but another choice of orbitals often changes a share by 10 to 60% of itself, and typically moves a centre by 0.1 eV, or by 0.3 for an early metal's d and 0.7 for a metal's p."}, "notes": ["Our DFT code projects the states on free atoms' orbitals, made orthogonal by Löwdin's method, and our own script averages over energy, so counts and shares are approximate.", "A shell's centre is the mean energy of the middle 80% of its filled states, over all its element's atoms, and its marks are the means around their 10% and 90% points. Its count includes its share of the bonds, so a formally empty shell has one too.", "Energies are from the valence-band top, and states are counted down to −12 eV, or −17 for S 3p. A shell may have gaps between its marks, so its centre is a mean and needn't be a level. Weight in a distant band can pull a mark far out, and the centre too.", "The shares of the highest filled and the lowest empty state are means over any states that are degenerate with them. Those within 0.3 eV can differ, since a flatter band nearby can outweigh that state.", "The rest of the states lies in shells that aren't named, such as most elements' outer s, or in no orbital, as between the atoms. Most metals' empty p shells aren't projected on, so their neighbours' counts and shares take in part of that weight.", "These states are calculated without spin–orbit coupling, which would split Ir 5d.", "The remaining notes are on the crystal's structure and ground state.", "r²SCAN+rVV10 can choose the wrong magnetic order, or give one to a crystal that really has none."], "caution": "The crystal's structure or ground state is in some doubt; see the notes after the results.", "structure": {"cell": {"a": 6.533, "b": 7.678, "c": 7.791, "alpha": 97.86, "beta": 102.36, "gamma": 115.08}, "sites": [["Mn", "2i", 0.234, 0.1549, 0.1531], ["Mn", "2i", 0.2485, 0.8302, 0.8364], ["Ir", "2i", 0.2822, 0.4987, 0.4991], ["S", "2i", 0.116, 0.7234, 0.5156], ["S", "2i", 0.1269, 0.4064, 0.1723], ["S", "2i", 0.1281, 0.0759, 0.8365], ["S", "2i", 0.3597, 0.2288, 0.4737], ["S", "2i", 0.378, 0.9244, 0.1532], ["S", "2i", 0.391, 0.5975, 0.8235]], "relaxed_in": "r²SCAN+rVV10", "starting_structure": "a calculated one from the Alexandria database"}, "values": {"filled_shells": {"Mn 3d": {"electrons_per_atom": 5.3, "centre_eV": -3.61, "lower_mark_eV": -5.3, "upper_mark_eV": -1.9}, "Ir 5d": {"electrons_per_atom": 7.3, "centre_eV": -3.76, "lower_mark_eV": -6.3, "upper_mark_eV": -1.0}, "S 3p": {"electrons_per_atom": 4.5, "centre_eV": -3.53, "lower_mark_eV": -6.1, "upper_mark_eV": -1.1}}, "shares_within_0.3_eV_of_the_valence_band_top_percent": {"S 3p": 68, "Ir 5d": 21, "Mn 3d": 8, "the rest": 3}, "shares_within_0.3_eV_of_the_conduction_band_bottom_percent": {"S 3p": 50, "Ir 5d": 36, "Mn 3d": 11, "the rest": 3}, "shares_of_the_highest_filled_state_percent": {"S 3p": 75, "Ir 5d": 15, "Mn 3d": 8, "the rest": 2}, "shares_of_the_lowest_empty_state_percent": {"S 3p": 49, "Ir 5d": 37, "Mn 3d": 12, "the rest": 2}}, "ground_state": {"method": "r²SCAN+rVV10", "program": "our DFT code", "energy_above_hull_meV_per_atom": 64, "magnetic_order": "antiferromagnetic"}, "notes_on_the_results": {"notes": ["The remaining notes are on the crystal's structure and ground state.", "The crystal's relaxation began in space group C2/m with 9 atoms in the primitive cell, and didn't keep that symmetry.", "Against the structure on which the magnetic orders were first compared, the lowest one's relaxation shifts atoms by up to 0.22 Å.", "The ground state's band edges weren't searched for again with spin–orbit coupling, so its gap with that may be too wide.", "Calculated moments can open a gap as narrow as this crystal's in one that is really a metal, as r²SCAN's do in TaSe₂, though a real gap may also be wider."]}, "run_times": {"this_property": ["Our DFT code, r²SCAN+rVV10 single point with density of states (36 atoms, 48 k-points, 320-point k-mesh for the density of states, spin-polarised): 4.8 min on 16 vCPUs (Intel Xeon)."]}}